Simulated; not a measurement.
{"formula": "Sc3CoNi8", "space_group": "R3m", "property": "relaxed structure and formation energy", "method": {"name": "r²SCAN", "program": "dft", "known_error": "On magnetic metals in our tests, it missed measured formation enthalpies by 0.08 eV per atom and volumes by 2% on average. Its competing phases and elements may have used any of our builds. Put on one zero, their energies agreed within 0.13 meV per atom in nine of ten, but about one magnetic run in fifty ended in another state."}, "notes": ["A learned potential took the relaxation's first steps, and DFT finished it. No distortion of lower symmetry was looked for, except any that an order of spins or orbitals brings, so the crystal may be unstable against one.", "The hull is built from a list of measured and predicted phases of these elements, in the same method. Most of those were relaxed by a learned potential and then loosely by DFT, which in a few left the potential's cell as it was.", "In our tests the cohesive energies of 22 transition metals missed by 0.4 eV per atom on average, and a compound carries its elements' errors in proportion.", "The states at the Fermi level are averaged over about 0.1 eV.", "A label such as Sc1 counts that element's sites, in the structure's order.", "The formation energy is relative to hcp Sc (ferromagnetic in r²SCAN, unlike the real metal; the moments lower that metal by about 40 meV per Sc atom), ferromagnetic fcc Co (lower in r²SCAN than its usual form) and ferromagnetic fcc Ni.", "Our list of phases has no other structure of this formula, so none was compared.", "r²SCAN puts the magnetic metals Cr, Fe and Co too low in energy beside many of their compounds, so one that has been made can seem unstable, most of all where that element is among its competing phases. In our tests, the formation energies of CoSb, Co₂P, Zr₂Co, HfCo₂, FeGe, FeSi and Cr₃Si lay about 0.1 to 0.2 eV per atom above measured ones, but those of Pt's alloys with Cr or Fe (CrPt₃, FePt, FePt₃ and Fe₃Pt) lay about as far below.", "r²SCAN can give a metal moments that are too large, or that the real one lacks, and can choose the wrong order."], "values": {"formation_energy_eV_per_atom": -0.359, "energy_above_hull_meV_per_atom": 30, "cohesive_energy_eV_per_atom": 4.86, "band_gap_eV": 0.0, "states_at_fermi_level_per_eV_per_atom": 0.72, "unenhanced_sommerfeld_coefficient_mJ_per_K2_per_mol_of_atoms": 1.7, "density_g_per_cm3": 7.14, "volume_Å3_per_atom": 12.85, "magnetic_order": "ferromagnetic", "kind_of_order_is_decided_in_this_method": true, "net_moment_μB_per_formula_unit": 3.04, "dimensions_of_bonding": 3, "is_polar": true, "nearest_neighbours_Å": {"Ni–Ni": 2.36, "Sc–Ni": 2.67, "Co–Ni": 2.73}, "neighbours": {"Sc1": "12 Ni (3 at 2.67, 3 at 2.77 and 6 at 2.87 Å), 3 Co at 2.86 Å and 1 Sc at 3.05 Å", "Sc2": "12 Ni (6 at 2.79, 3 at 2.80 and 3 at 2.84 Å) and 4 Sc (3 at 3.02 and 1 at 3.05 Å)", "Sc3": "12 Ni (6 at 2.69, 3 at 2.85 and 3 at 3.02 Å), 1 Co at 2.78 Å and 3 Sc at 3.02 Å", "Co": "12 Ni (3 at 2.73, 3 at 2.78 and 6 at 2.83 Å) and 4 Sc (1 at 2.78 and 3 at 2.86 Å)", "Ni1": "6 Ni (3 at 2.37 and 3 at 2.39 Å), 3 Sc at 2.77 Å and 3 Co at 2.78 Å [icosahedron]", "Ni2": "6 Ni (3 at 2.40 and 3 at 2.41 Å) and 6 Sc (3 at 2.80 and 3 at 2.85 Å) [icosahedron]", "Ni3": "6 Ni (2 at 2.38, 3 at 2.39 and 1 at 2.40 Å), 1 Co at 2.73 Å and 5 Sc (2 at 2.79, 2 at 2.87 and 1 at 3.02 Å) [icosahedron]", "Ni4": "6 Ni (2 at 2.36, 1 at 2.37 and 3 at 2.41 Å), 4 Sc (1 at 2.67, 2 at 2.69 and 1 at 2.84 Å) and 2 Co at 2.83 Å [icosahedron]"}, "lowest_mixture_of_other_formulas": [{"formula": "ScNi3", "space_group": "R-3m", "share_of_atoms": 0.667, "formation_energy_eV_per_atom": -0.401, "structure_is_by_analogy": true}, {"formula": "ScNi2", "space_group": "Fd-3m", "share_of_atoms": 0.25, "formation_energy_eV_per_atom": -0.488, "structure_is_from": "the Materials Project"}, {"formula": "Co", "share_of_atoms": 0.083}], "energy_above_that_mixture_meV_per_atom": 30}, "structure": {"cell": {"a": 4.77, "c": 23.485}, "sites": [["Sc", "3a", 0, 0, 0], ["Sc", "3a", 0, 0, 0.13], ["Sc", "3a", 0, 0, 0.5162], ["Co", "3a", 0, 0, 0.6345], ["Ni", "3a", 0, 0, 0.3188], ["Ni", "3a", 0, 0, 0.819], ["Ni", "9b", 0.1673, 0.8327, 0.4016], ["Ni", "9b", 0.1682, 0.8318, 0.9028]], "relaxed_in": "r²SCAN", "before_relaxation": {"source": "a calculated one from the Alexandria database", "space_group": "R3m", "cell": {"a": 4.815, "c": 23.642}, "sites": [["Sc", "3a", 0, 0, 0], ["Sc", "3a", 0, 0, 0.1301], ["Sc", "3a", 0, 0, 0.5171], ["Co", "3a", 0, 0, 0.6373], ["Ni", "3a", 0, 0, 0.3186], ["Ni", "3a", 0, 0, 0.8189], ["Ni", "9b", 0.1672, 0.8328, 0.4015], ["Ni", "9b", 0.1679, 0.8321, 0.9028]]}}, "run_times": {"relaxation_and_ground_state": ["The learned potential PET-OMat, first guess at the structure, which DFT may not use (12 atoms): 7 s on 4 vCPUs (AMD EPYC).", "r²SCAN single point, 4 runs (12 atoms): from 14 s (256 k-points, light settings) to 31 s (256 k-points, spin-polarised, light settings) on 4 vCPUs (AMD EPYC), summing to 95 s.", "r²SCAN single point, 7 runs (spin-polarised): from 23 s (24 atoms, 128 k-points, light settings) to 73 s (48 atoms, 196 k-points) on 16 vCPUs (AMD EPYC), summing to 5.6 min.", "r²SCAN relaxation (12 atoms, 256 k-points, spin-polarised, 5 steps): 21 s on 16 vCPUs (AMD EPYC).", "r²SCAN single point with band energies (12 atoms, 784 k-points, bands at 154 k-points, spin-polarised): 43 s on 16 vCPUs (AMD EPYC).", "Together these used 1.9 vCPU-hours."]}}